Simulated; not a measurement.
{"material": "amorphous SiO₂/largely crystalline HfO₂ with an oxide layer of 50% Al and 50% Sc", "family": "dipole layers between amorphous silica and largely crystalline hafnia", "design": {"dopant": "Sc", "codopant": "Al", "share": 50}, "added_cations_1e14_per_cm2": {"Al": 3.63, "Sc": 3.63}, "method": "Learned potentials made this structure. NEP89 quenched the two films, and PET-MAD relaxed them, and then, with every mass set to 25 u, melted the middle of the stack at 5000 K, held it at 3200 K for 4.5 ps, cooled it to 1400 K in 9 ps and then to 100 K, and relaxed it. r²SCAN at 500 eV (PAW, Γ point, dipole correction) then relaxed it for up to 12 steps, towards 0.12 eV/Å. Atoms tagged 0 stayed where the potentials put them, and those tagged 2 moved as one body. The undoped stacks' and crystalline oxides' values were calculated beforehand in the DFT code, with the same PAW files. A threshold shift is the vacuum step of a blank, which is the same stack with a layer of HfO₂, less this stack's.", "check_against_measurements": "This method missed its check: for six elements, differences between mean shifts were 0.32 V off, where 0.25 was allowed and predicting no change gives 0.44. That supports a large change's direction, and not its size. The other quantities are unchecked. Measured with Al alone, in other stacks: +40 mV for each 10¹⁴/cm² (Suarez-Segovia et al., IEEE Electron Device Letters), and +0.12 V for 0.56 nm of its oxide (Zheng et al., IEEE Transactions on Electron Devices, 2022). Measured with Sc alone, in other stacks: −0.05 V for a whole film of its oxide, with fixed charge taken out (Adachi et al., ECS Transactions 11(4), 157, 2007).", "limits": "There is no silicon channel, gate metal or fixed charge, and the layer was put at the interface by hand. The potentials have no explicit long-range electrostatics. PET-MAD's energies favour large dipoles more than r²SCAN's do, so it probably exaggerates differences between layers. The slab's free faces can set its gap. The melt's height is fixed by an assumed volume for each oxide, which the added thickness mostly repeats.", "note": "This is one small glass. Its step scatters from glass to glass by 0.6 to 1.2 V, depending on the layer, so only the mean of many is a prediction. A state's shares are as the DFT code divides it among the atoms, and another division would give other shares.", "zero_of_the_shifts": "The blank only adds HfO₂ to HfO₂, which should shift nothing, yet its vacuum step lies 0.26 ± 0.05 V from that of the stack with no layer, for an unknown cause. So the zero of these shifts is unsure by about that much, and those from the blank were mostly more negative than the measured ones. This layer's mean shift is negative from the blank and positive from the stack with no layer, so the calculation doesn't show which way it moves a threshold.", "threshold_shift_of_all_cells_V": {"mean": -0.108, "standard_error": 0.071, "cells": 127, "mean_from_the_stack_with_no_layer": 0.156}, "r2SCAN": {"vacuum_step_hafnia_less_silica_eV": -2.046, "slab_gap_eV": 3.968, "highest_filled_state_shares": {"O": 0.96, "Si": 0.03, "Hf": 0.0, "Sc": 0.0, "Al": 0.01}, "lowest_empty_state_shares": {"O": 0.39, "Si": 0.01, "Hf": 0.52, "Sc": 0.08, "Al": 0.0}, "threshold_shift_V": 0.15, "largest_force_left_eV_per_angstrom": 0.11, "dopants": {"Al": {"effective_coordination_number": 4.04, "oxygen_bond_angstrom": 1.81, "share_of_its_oxygens_on_Si": 0.44, "share_of_its_oxygens_on_Hf": 0.56}, "Sc": {"effective_coordination_number": 4.82, "oxygen_bond_angstrom": 2.067, "share_of_its_oxygens_on_Si": 0.44, "share_of_its_oxygens_on_Hf": 0.78}}, "Si_O_Si_bridges": 39, "oxygens_on_one_Si": 19, "O_O_bonds": 0}, "structure_from_the_learned_potentials": {"cell_angstrom": [10.5, 10.5, 28.0], "elements": "O O O O Si Si O Si Si Si Si O O Si O O O O Si O O O Si O O O Si Si O Si Si Si Si O O O O Si O O O Si O Si O O O O Si O O O O O O Si Si O Si O O O O O Si O O O O Si O O Hf O O O O O O O O O O O O O O Hf O Hf O Hf O O Hf O O O O O Hf Hf O Hf O O O O O Hf O Hf Hf Hf O Hf O Hf O Hf O O O O O O Hf Hf Hf O Hf O O O Hf Hf Hf O O O O Hf Hf O Sc O O O Al Al O O O Al Sc Sc O O O O Sc O Al O", "tags": "11100110101111110100100100100100010101110111101110000011010011101010010111211112112221122211221212112121222222211222121212121112221211212112111211111111111111111111", "positions_angstrom": [[6.039, 4.663, 11.86], [9.85, 7.932, 14.489], [8.883, 5.456, 12.239], [1.158, 9.436, 7.078], [10.282, 9.322, 7.885], [7.241, 5.713, 11.816], [0.641, 6.238, 13.057], [3.871, 9.848, 6.393], [10.333, 3.596, 15.8], [7.702, 5.45, 6.344], [3.687, 0.288, 9.336], [4.682, 8.785, 12.994], [0.929, 5.022, 10.879], [8.89, 8.113, 15.894], [6.876, 8.84, 10.021], [1.049, 2.592, 15.856], [6.388, 6.367, 6.145], [0.95, 9.221, 12.086], [8.786, 3.986, 8.737], [4.925, 8.612, 6.223], [10.182, 4.766, 8.719], [4.45, 1.598, 8.714], [5.206, 7.167, 6.906], [7.906, 0.807, 10.076], [5.641, 7.363, 8.471], [8.546, 9.056, 5.305], [5.176, 7.239, 12.758], [4.771, 2.083, 7.201], [7.656, 3.997, 5.61], [1.082, 4.402, 9.384], [1.164, 9.407, 5.467], [3.706, 4.853, 7.801], [9.131, 0.048, 5.708], [4.712, 4.64, 9.11], [3.899, 6.18, 6.865], [8.343, 3.476, 10.185], [9.299, 10.493, 7.337], [7.606, 2.202, 10.902], [3.347, 3.072, 11.137], [4.977, 7.158, 11.106], [9.624, 7.906, 7.424], [10.338, 8.912, 10.987], [4.39, 6.539, 14.013], [7.574, 9.961, 10.876], [4.536, 10.158, 10.62], [0.422, 7.996, 5.059], [2.364, 0.733, 10.151], [7.337, 6.348, 10.331], [6.146, 7.384, 9.961], [3.931, 3.467, 6.969], [6.352, 2.299, 7.069], [4.395, 0.877, 6.158], [0.125, 0.099, 5.001], [2.744, 9.601, 5.208], [8.92, 9.478, 11.65], [2.022, 2.195, 10.851], [9.46, 7.758, 5.789], [10.126, 7.315, 10.768], [7.792, 2.586, 6.415], [8.871, 6.288, 5.568], [6.036, 2.354, 10.86], [8.399, 1.98, 12.353], [6.794, 6.897, 12.901], [8.246, 1.367, 5.426], [4.898, 10.209, 12.207], [8.867, 2.793, 7.626], [1.196, 2.825, 9.579], [2.251, 5.004, 8.5], [7.91, 5.144, 7.95], [10.452, 6.017, 11.633], [3.472, 9.816, 7.981], [10.484, 9.476, 9.479], [2.412, 2.544, 17.349], [2.124, 9.173, 15.358], [1.504, 9.517, 22.996], [3.128, 9.678, 19.336], [5.023, 9.48, 15.769], [0.977, 2.094, 12.1], [3.833, 2.8, 15.662], [6.746, 6.018, 22.999], [8.319, 6.518, 15.723], [0.25, 5.169, 15.789], [1.818, 7.766, 21.179], [9.561, 9.522, 22.946], [9.558, 6.026, 22.954], [6.602, 1.181, 14.967], [0.848, 1.072, 17.962], [5.599, 0.769, 22.567], [4.348, 4.276, 20.986], [8.19, 6.022, 21.477], [2.981, 8.049, 17.512], [6.734, 9.831, 16.948], [4.348, 0.769, 20.981], [7.074, 4.271, 21.183], [3.7, 7.802, 15.584], [7.073, 0.77, 21.183], [0.429, 6.303, 18.49], [4.304, 6.029, 22.944], [8.44, 9.535, 19.436], [1.232, 4.019, 18.213], [5.602, 4.27, 22.571], [4.463, 0.705, 18.916], [7.072, 7.77, 21.185], [7.203, 2.592, 17.664], [1.821, 0.769, 21.179], [9.6, 0.77, 20.993], [9.56, 2.52, 22.948], [6.747, 9.52, 22.999], [1.819, 4.273, 21.173], [2.936, 9.518, 21.463], [4.305, 9.521, 22.936], [9.644, 0.61, 18.909], [9.673, 5.847, 14.313], [0.356, 0.768, 22.574], [9.6, 4.273, 20.994], [5.598, 7.77, 22.571], [3.053, 6.146, 19.353], [0.356, 4.269, 22.574], [7.883, 8.084, 17.437], [0.354, 7.767, 22.577], [6.434, 4.265, 16.742], [1.502, 6.015, 22.997], [3.77, 4.201, 17.808], [1.503, 2.522, 22.99], [8.691, 2.586, 19.288], [3.147, 2.217, 19.312], [4.644, 0.98, 15.247], [2.939, 6.02, 21.466], [8.188, 9.52, 21.475], [4.306, 2.521, 22.935], [9.893, 4.461, 18.86], [6.747, 2.52, 22.995], [5.714, 1.157, 17.295], [5.24, 6.961, 16.801], [8.19, 2.52, 21.473], [9.584, 7.88, 18.801], [2.938, 2.522, 21.461], [5.616, 9.355, 18.605], [8.223, 0.754, 17.428], [9.601, 7.767, 20.993], [8.471, 5.94, 19.12], [1.75, 9.671, 17.596], [4.476, 7.608, 18.84], [4.348, 7.769, 20.983], [0.634, 9.442, 13.995], [6.595, 10.307, 12.198], [2.817, 5.941, 16.225], [9.195, 3.567, 17.035], [4.933, 3.726, 10.659], [2.082, 5.655, 17.91], [5.897, 2.841, 19.145], [7.908, 9.307, 15.284], [9.678, 3.51, 14.271], [10.061, 2.139, 13.09], [7.92, 0.319, 13.831], [6.977, 6.131, 17.427], [10.175, 8.617, 16.878], [5.696, 5.919, 19.082], [0.448, 9.362, 19.124], [4.292, 0.747, 13.276], [4.441, 4.728, 15.99], [3.249, 0.62, 17.111], [4.874, 4.32, 19.223], [9.933, 0.607, 14.028]]}, "structure_after_r2SCAN": {"cell_angstrom": [10.5, 10.5, 28.0], "elements": "O O O O Si Si O Si Si Si Si O O Si O O O O Si O O O Si O O O Si Si O Si Si Si Si O O O O Si O O O Si O Si O O O O Si O O O O O O Si Si O Si O O O O O Si O O O O Si O O Hf O O O O O O O O O O O O O O Hf O Hf O Hf O O Hf O O O O O Hf Hf O Hf O O O O O Hf O Hf Hf Hf O Hf O Hf O Hf O O O O O O Hf Hf Hf O Hf O O O Hf Hf Hf O O O O Hf Hf O Sc O O O Al Al O O O Al Sc Sc O O O O Sc O Al O", "tags": "11100110101111110100100100100100010101110111101110000011010011101010010111211112112221122211221212112121222222211222121212121112221211212112111211111111111111111111", "positions_angstrom": [[6.14, 4.7, 11.757], [9.894, 8.117, 14.27], [9.003, 5.502, 12.098], [1.158, 9.436, 7.078], [10.282, 9.322, 7.885], [7.362, 5.724, 11.706], [0.734, 6.388, 12.936], [3.871, 9.848, 6.393], [10.436, 3.81, 15.58], [7.702, 5.45, 6.344], [3.718, 0.27, 9.326], [4.788, 8.782, 13.0], [1.02, 5.01, 10.854], [8.962, 8.322, 15.684], [7.002, 8.876, 9.9], [1.166, 2.826, 15.596], [6.388, 6.367, 6.145], [1.047, 9.29, 12.0], [8.786, 3.986, 8.737], [4.925, 8.612, 6.223], [10.19, 4.74, 8.747], [4.45, 1.598, 8.714], [5.206, 7.167, 6.906], [7.96, 0.85, 10.027], [5.641, 7.363, 8.471], [8.546, 9.056, 5.305], [5.338, 7.248, 12.704], [4.771, 2.083, 7.201], [7.656, 3.997, 5.61], [1.104, 4.366, 9.368], [1.164, 9.407, 5.467], [3.706, 4.853, 7.801], [9.131, 0.048, 5.708], [4.735, 4.654, 9.09], [3.899, 6.18, 6.865], [8.312, 3.528, 10.179], [9.299, 10.493, 7.337], [7.621, 2.223, 10.862], [3.405, 3.119, 11.116], [5.12, 7.222, 11.074], [9.624, 7.906, 7.424], [10.421, 8.954, 10.934], [4.568, 6.529, 13.945], [7.665, 9.982, 10.798], [4.601, 10.078, 10.557], [0.422, 7.996, 5.059], [2.448, 0.733, 10.205], [7.452, 6.399, 10.247], [6.258, 7.432, 9.9], [3.931, 3.467, 6.969], [6.352, 2.299, 7.069], [4.395, 0.877, 6.158], [0.125, 0.099, 5.001], [2.744, 9.601, 5.208], [8.993, 9.5, 11.6], [2.102, 2.214, 10.839], [9.46, 7.758, 5.789], [10.252, 7.363, 10.642], [7.792, 2.586, 6.415], [8.871, 6.288, 5.568], [6.049, 2.347, 10.858], [8.463, 2.045, 12.273], [6.954, 6.898, 12.832], [8.246, 1.367, 5.426], [4.973, 10.194, 12.132], [8.867, 2.793, 7.626], [1.252, 2.794, 9.557], [2.251, 5.004, 8.5], [7.91, 5.144, 7.95], [10.568, 6.077, 11.524], [3.472, 9.816, 7.981], [10.518, 9.564, 9.452], [2.539, 2.839, 17.089], [2.252, 9.445, 15.151], [1.627, 9.808, 22.72], [3.222, 9.975, 19.072], [5.139, 9.758, 15.607], [1.061, 2.149, 12.084], [3.945, 3.074, 15.422], [6.869, 6.31, 22.722], [8.424, 6.72, 15.569], [0.348, 5.38, 15.57], [1.941, 8.058, 20.903], [9.684, 9.813, 22.67], [9.681, 6.318, 22.677], [6.691, 1.441, 14.748], [0.981, 1.354, 17.706], [5.722, 1.061, 22.291], [4.472, 4.568, 20.71], [8.314, 6.314, 21.2], [3.13, 8.358, 17.248], [6.852, 10.082, 16.772], [4.471, 1.061, 20.705], [7.197, 4.563, 20.907], [3.838, 8.074, 15.352], [7.196, 1.062, 20.906], [0.54, 6.581, 18.221], [4.427, 6.32, 22.668], [8.551, 9.836, 19.156], [1.334, 4.296, 17.954], [5.726, 4.562, 22.294], [4.572, 0.979, 18.66], [7.196, 8.062, 20.909], [7.304, 2.865, 17.393], [1.945, 1.061, 20.903], [9.724, 1.062, 20.716], [9.683, 2.812, 22.671], [6.87, 9.812, 22.722], [1.942, 4.564, 20.897], [3.059, 9.81, 21.186], [4.428, 9.813, 22.66], [9.762, 0.901, 18.626], [9.72, 6.04, 14.136], [0.479, 1.06, 22.298], [9.723, 4.564, 20.718], [5.721, 8.061, 22.295], [3.153, 6.449, 19.084], [0.48, 4.561, 22.298], [7.995, 8.324, 17.238], [0.477, 8.059, 22.301], [6.536, 4.535, 16.48], [1.626, 6.307, 22.721], [3.866, 4.512, 17.55], [1.626, 2.814, 22.714], [8.795, 2.859, 19.031], [3.277, 2.519, 19.047], [4.745, 1.231, 15.049], [3.062, 6.312, 21.189], [8.312, 9.812, 21.199], [4.429, 2.813, 22.659], [9.998, 4.74, 18.596], [6.87, 2.812, 22.718], [5.835, 1.418, 17.069], [5.368, 7.27, 16.594], [8.314, 2.812, 21.197], [9.709, 8.157, 18.543], [3.061, 2.813, 21.184], [5.726, 9.64, 18.416], [8.346, 1.03, 17.141], [9.724, 8.059, 20.716], [8.588, 6.214, 18.878], [1.88, 9.961, 17.334], [4.596, 7.878, 18.576], [4.471, 8.06, 20.707], [0.702, 9.632, 13.878], [6.662, 10.297, 12.109], [2.917, 6.243, 15.986], [9.302, 3.8, 16.806], [4.982, 3.743, 10.612], [2.194, 5.922, 17.649], [6.021, 3.138, 18.88], [7.932, 9.467, 15.081], [9.718, 3.685, 14.095], [10.122, 2.265, 13.011], [7.985, 0.465, 13.691], [7.077, 6.382, 17.219], [10.265, 8.885, 16.604], [5.805, 6.187, 18.855], [0.556, 9.648, 18.842], [4.347, 0.779, 13.123], [4.548, 5.004, 15.68], [3.377, 0.916, 16.859], [4.982, 4.591, 18.949], [9.983, 0.758, 13.956]]}, "run_times": ["melt and quench of 2 cells with the learned potential PET-MAD, 64 runs (164 atoms): 2,060 to 5,225 s each on 4 vCPUs (AMD EPYC, Intel Xeon).", "r²SCAN relaxation, 128 runs (164 atoms): 98 to 963 s each on 16 vCPUs (AMD EPYC, Intel Xeon).", "HSE06 single point, 4 runs (164 atoms): 377 to 1,376 s each on 16 vCPUs (AMD EPYC, Intel Xeon)."]}